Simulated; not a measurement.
{"formula": "Dy4MgRh", "space_group": "F-43m", "property": "surface energy and work function", "of": {"face": "(1 0 0)", "terminations": ["2 Rh, with 2 Dy at 0.17 Å beneath it as cut", "2 Mg, with Dy at 0.20 Å beneath it as cut"]}, "method": {"name": "r²SCAN on a slab", "program": "our DFT code", "known_error": "In our r²SCAN tests, work functions were 0.2 eV too low on average and up to 0.7 (37 faces of 16 crystals), and five elements' mean surface energies within 21% of measurement; compounds' are untested."}, "notes": ["The surface stress is rough: in our test on one face of a metal, it went from 0.8 to 1.9 N/m with the mesh and the thickness.", "The slab's two sides differ, so its energy and stress are their means, and any pair of numbers is in the order of the terminations.", "The slab is bare and stoichiometric. A learned potential (PET-OMat) chose its cut and starting positions, from which r²SCAN relaxed it, with its middle held. A reconstruction may have been missed, and no other thickness was tried.", "The remaining notes are on the crystal's structure and ground state.", "Dy is calculated as trivalent, with its 4f electrons held in the core, so their moment and levels are left out. Its PAW file is pslibrary's, regenerated with an added f projector that was set by agreement with VASP."], "values": {"mean_surface_energy_J_per_m2": 1.16, "work_function_eV": [3.36, 3.41], "mean_tensile_surface_stress_averaged_over_directions_N_per_m": 0.4, "outer_atoms_move_out_from_slab_middle_A": [{"Rh": -0.29}, {"Mg": -0.01}]}, "structure": {"cell": {"a": 13.66}, "sites": [["Dy", "16e", 0.0962, 0.0962, 0.0962], ["Dy", "24f", 0.3143, 0, 0], ["Dy", "24g", 0.5626, 0.25, 0.25], ["Mg", "16e", 0.3291, 0.3291, 0.3291], ["Rh", "16e", 0.8918, 0.8918, 0.8918]], "relaxed_in": "r²SCAN", "starting_structure": "a calculated one from the Materials Project", "slab": {"atoms": 48, "thickness_A": 13.7, "surface_cell": {"a": 9.66, "b": 9.66, "gamma": 90.0}}}, "ground_state": {"method": "r²SCAN", "program": "our DFT code", "energy_above_hull_meV_per_atom": 0, "magnetic_order_without_4f_moments": "none"}, "notes_on_the_results": {"notes": ["The cut breaks 19.3 Dy–Dy (3.51 to 3.68 Å), 12.9 Dy–Mg (3.31 to 3.54 Å) and 6.4 Dy–Rh (2.81 to 3.51 Å) bonds per nm², for the two new faces together.", "Another cut of this face gives 1.18 J/m², as the mean of its two sides."]}, "run_times": {"this_property": ["The learned potential PET-OMat, first guess at the structure, which DFT may not use (24 atoms): 7 s on 4 vCPUs (AMD EPYC).", "The learned potential PET-OMat, screening and relaxations of candidate slabs, 3 runs (at most 112 atoms): from 58 s (1 face) to 2.0 min (8 faces) on 16 vCPUs (Intel Xeon), summing to 4.7 min.", "Our DFT code, r²SCAN relaxation in a fixed cell, 5 runs (cell with vacuum): from 31 s (48 atoms, 16 k-points, 5 steps) to 2.3 min (48 atoms, 16 k-points, 6 steps) on 16 vCPUs, summing to 8.6 min.", "Our DFT code, r²SCAN single point, 8 runs: from 82 s (48 atoms, 36 k-points, cell with vacuum) to 5.3 min (72 atoms, 24 k-points, cell with vacuum) on 16 vCPUs, summing to 22 min.", "Together these used 9.4 vCPU-hours.", "These runs were for 5 cuts of its faces together."]}}